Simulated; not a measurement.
{"formula": "Sb2(PO4)3", "space_group": "R-3", "property": "relaxed structure and formation energy", "method": {"name": "r²SCAN", "program": "dft", "known_error": "On oxides and halides in our tests, it missed measured formation enthalpies by 0.07 eV per atom and volumes by 1% on average. Its competing phases and elements may have used any of our builds. Put on one zero, their energies agreed within 0.13 meV per atom in nine of ten, but about one magnetic run in fifty ended in another state."}, "notes": ["A learned potential took the relaxation's first steps, and DFT finished it. No distortion of lower symmetry was looked for, except any that an order of spins or orbitals brings, so the crystal may be unstable against one.", "The values with spin–orbit coupling rest on a further run, with no atom moved and the spins started along c. All the others leave it out.", "The hull is built from a list of measured and predicted phases of these elements, in the same method. Most of those were relaxed by a learned potential and then loosely by DFT, which in a few left the potential's cell as it was.", "A label such as Sb1 counts that element's sites, in the structure's order.", "The formation energy is relative to rhombohedral Sb, black P (measured enthalpies usually start from red P or else from white P, which lies higher) and O₂ molecules.", "The relaxed crystal is itself among the listed phases, one from the Materials Project.", "r²SCAN can choose the wrong magnetic order, or give one to a crystal that really has none."], "caution": "Some of these results are doubtful; see the notes after them.", "structure": {"cell": {"a": 8.367, "c": 22.807}, "sites": [["Sb", "6c", 0, 0, 0.1416], ["Sb", "6c", 0, 0, 0.3456], ["P", "18f", 0.0042, 0.2983, 0.2512], ["O", "18f", 0.0265, 0.232, 0.1915], ["O", "18f", 0.0454, 0.836, 0.0842], ["O", "18f", 0.0822, 0.8624, 0.7037], ["O", "18f", 0.0851, 0.8655, 0.3946]], "relaxed_in": "r²SCAN", "before_relaxation": {"source": "a calculated one from the Materials Project", "space_group": "R-3", "cell": {"a": 8.467, "c": 23.19}, "sites": [["Sb", "6c", 0, 0, 0.1423], ["Sb", "6c", 0, 0, 0.348], ["P", "18f", 0.003, 0.2951, 0.2521], ["O", "18f", 0.0197, 0.219, 0.1942], ["O", "18f", 0.043, 0.833, 0.0846], ["O", "18f", 0.0796, 0.8572, 0.7003], ["O", "18f", 0.0865, 0.8669, 0.3975]]}}, "values": {"formation_energy_eV_per_atom": -1.973, "energy_above_hull_meV_per_atom": 35, "cohesive_energy_eV_per_atom": 4.87, "band_gap_eV": 0.48, "gap_is_direct": false, "least_direct_gap_eV": 2.27, "density_g_per_cm3": 3.81, "volume_Å3_per_atom": 13.56, "magnetic_order": "ferromagnetic", "kind_of_order_is_decided_in_this_method": false, "net_moment_μB_per_formula_unit": 1.0, "formation_energy_with_spin_orbit_eV_per_atom": -1.967, "band_gap_with_spin_orbit_eV": 0.48, "dimensions_of_bonding": 3, "is_polar": false, "nearest_neighbours_Å": {"P–O": 1.52, "Sb–O": 1.95}, "neighbours": {"Sb1": "6 O (3 at 2.06 and 3 at 2.16 Å) [SbO₆ octahedron, angles 81 to 101°]", "Sb2": "6 O (3 at 1.95 and 3 at 1.96 Å) [SbO₆ octahedron]", "P": "4 O (2 at 1.52, 1 at 1.55 and 1 at 1.56 Å)", "O1, O2, O3 and O4": "1 P at 1.52 to 1.56 Å and 1 Sb at 1.95 to 2.16 Å (P–O–Sb 131 to 146°)"}, "lowest_mixture_of_other_formulas": [{"formula": "SbP2O7", "space_group": "Pna2_1", "share_of_atoms": 0.588, "formation_energy_eV_per_atom": -2.056, "structure_is_from": "the Materials Project"}, {"formula": "SbO(PO4)", "space_group": "C2/c", "share_of_atoms": 0.412, "formation_energy_eV_per_atom": -1.939, "structure_is_from": "the Materials Project"}], "energy_above_that_mixture_meV_per_atom": 35}, "measured": ["Measured on Sb2P3O12 (P21/c): volume 12.75 Å³/atom (293 K, diffraction)."], "notes_on_the_results": {"notes": ["Another state ties with parallel spins, which are shown by convention.", "Through its 6 O, each Sb shares corners with 6 P. Through its 4 O, P shares corners with 4 Sb.", "Another structure of this formula, one from the Materials Project in space group P2_1/c, is level with the crystal, and its volume is about 5% smaller.", "The magnetic order is undecided, since the lowest states are too close to rank with confidence.", "The gap depends on the order: in r²SCAN and on the same k-points, another state, with opposed spins and no net moment, has a gap that is 0.14 eV wider.", "The band gap runs from the top of the valence bands at a point near k = (0.62, −0.5, 0.2) in the majority spin to the bottom of the conduction bands at Γ in the other. The least direct gap within one spin lies at a point near k = (0.42, 0.08, 0.54). Here k is in the reciprocal axes of the conventional cell.", "In r²SCAN, a gap as narrow as this crystal's is often half the real one, or less.", "By the formula's charges, its Sb has a partly filled s shell, so in the real crystal those ions may split into two valences, and have no moments. In our tests the lowest forms of BaBiO₃, SrBiO₃ and BiO₂ had two Bi sites and no moments."]}, "run_times": {"relaxation_and_ground_state": ["The learned potential PET-MAD, first guess at the structure, which DFT may not use (34 atoms): 11 s on 4 vCPUs (Intel Xeon).", "r²SCAN single point, 15 runs: from 8 s (34 atoms, 25 k-points, spin-polarised) to 1.9 min (68 atoms, 64 k-points, spin-polarised) on 16 vCPUs, summing to 9.0 min.", "r²SCAN relaxation (34 atoms, 50 k-points, spin-polarised, 8 steps): 27 s on 16 vCPUs (AMD EPYC).", "r²SCAN single point with band energies, 4 runs (34 atoms, spin-polarised): from 14 s (3×3×3 k-mesh, bands at 17 k-points) to 44 s (128 k-points, bands at 70 k-points) on 16 vCPUs (AMD EPYC), summing to 2.0 min.", "r²SCAN+SOC single point with band energies (34 atoms, 3×3×3 k-mesh, bands at 17 k-points): 5.2 min on 16 vCPUs (AMD EPYC).", "Together these used 4.5 vCPU-hours."]}}